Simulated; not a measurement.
{"material": "amorphous SiO₂/largely crystalline HfO₂ with an oxide layer of 75% Zr and 25% Sc", "family": "dipole layers between amorphous silica and largely crystalline hafnia", "design": {"dopant": "Zr", "codopant": "Sc", "share": 25}, "added_cations_1e14_per_cm2": {"Sc": 1.81, "Zr": 5.44}, "method": "Learned potentials made this structure. NEP89 quenched the two films, and PET-MAD relaxed them, and then, with every mass set to 25 u, melted the middle of the stack at 5000 K, held it at 3200 K for 4.5 ps, cooled it to 1400 K in 9 ps and then to 100 K, and relaxed it. r²SCAN at 500 eV (PAW, Γ point, dipole correction) then relaxed it for up to 12 steps, towards 0.12 eV/Å. Atoms tagged 0 stayed where the potentials put them, and those tagged 2 moved as one body. The undoped stacks' and crystalline oxides' values were calculated beforehand in the DFT code, with the same PAW files. A threshold shift is the vacuum step of a blank, which is the same stack with a layer of HfO₂, less this stack's.", "check_against_measurements": "This method missed its check: for six elements, differences between mean shifts were 0.32 V off, where 0.25 was allowed and predicting no change gives 0.44. That supports a large change's direction, and not its size. The other quantities are unchecked. Measured with Sc alone, in other stacks: −0.05 V for a whole film of its oxide, with fixed charge taken out (Adachi et al., ECS Transactions 11(4), 157, 2007). No measured shift was compared for Zr.", "limits": "There is no silicon channel, gate metal or fixed charge, and the layer was put at the interface by hand. The potentials have no explicit long-range electrostatics. PET-MAD's energies favour large dipoles more than r²SCAN's do, so it probably exaggerates differences between layers. The slab's free faces can set its gap. The melt's height is fixed by an assumed volume for each oxide, which the added thickness mostly repeats.", "note": "This is one small glass. Its step scatters from glass to glass by 0.6 to 1.2 V, depending on the layer, so only the mean of many is a prediction. A state's shares are as the DFT code divides it among the atoms, and another division would give other shares.", "zero_of_the_shifts": "The blank only adds HfO₂ to HfO₂, which should shift nothing, yet its vacuum step lies 0.26 ± 0.05 V from that of the stack with no layer, for an unknown cause. So the zero of these shifts is unsure by about that much, and those from the blank were mostly more negative than the measured ones. This layer's mean shift is negative from the blank and positive from the stack with no layer, so the calculation doesn't show which way it moves a threshold.", "threshold_shift_of_all_cells_V": {"mean": -0.095, "standard_error": 0.066, "cells": 127, "mean_from_the_stack_with_no_layer": 0.167}, "r2SCAN": {"vacuum_step_hafnia_less_silica_eV": -1.386, "slab_gap_eV": 4.093, "highest_filled_state_shares": {"O": 0.94, "Si": 0.01, "Hf": 0.01, "Zr": 0.04, "Sc": 0.0}, "lowest_empty_state_shares": {"O": 0.33, "Si": 0.01, "Hf": 0.05, "Zr": 0.59, "Sc": 0.02}, "threshold_shift_V": 0.11, "largest_force_left_eV_per_angstrom": 0.102, "dopants": {"Sc": {"effective_coordination_number": 4.43, "oxygen_bond_angstrom": 2.047, "share_of_its_oxygens_on_Si": 0.44, "share_of_its_oxygens_on_Hf": 0.44}, "Zr": {"effective_coordination_number": 5.2, "oxygen_bond_angstrom": 2.08, "share_of_its_oxygens_on_Si": 0.48, "share_of_its_oxygens_on_Hf": 0.36}}, "Si_O_Si_bridges": 40, "oxygens_on_one_Si": 16, "O_O_bonds": 0}, "structure_from_the_learned_potentials": {"cell_angstrom": [10.5, 10.5, 29.0], "elements": "O O O O O O Si O Si Si Si O O O O O Si Si Si O O O O O O Si Si Si O O O Si O O O O Si O O O O Si O O O O Si Si O O Si Si O O Si O O O O O Si Si Si Si O O O Si O O O Si O O Hf O O Hf Hf Hf O O O Hf O O O O Hf O O O Hf O O Hf O O O O Hf O Hf O O Hf O O O O O O Hf Hf Hf O Hf Hf O O O Hf Hf O Hf O O O Hf O Hf O O O O O O O O Hf Hf O O Hf O O Zr Zr O O O Zr Zr Zr O O O O Sc O Zr O O Sc O O O", "tags": "01000110010010111010110110011101111010000110111101110000110000011010101022221112112112212212212122211122122221112211111112221112121121212122221111111111111111111111111", "positions_angstrom": [[2.609, 7.785, 8.193], [8.644, 3.406, 14.028], [5.663, 5.964, 8.41], [4.306, 8.141, 6.244], [8.296, 1.01, 6.081], [6.307, 8.364, 12.452], [9.739, 10.159, 12.262], [8.242, 5.737, 7.404], [5.286, 4.387, 8.343], [9.091, 5.566, 10.539], [10.488, 8.053, 6.358], [6.395, 3.799, 7.334], [3.932, 2.894, 11.968], [2.153, 3.563, 5.624], [5.135, 3.81, 9.835], [1.393, 9.991, 9.104], [3.875, 2.886, 10.334], [8.825, 5.439, 5.918], [1.305, 8.36, 8.951], [3.838, 4.085, 7.681], [4.274, 1.405, 9.706], [6.339, 3.601, 12.826], [0.274, 1.742, 5.914], [8.32, 4.46, 11.454], [10.06, 2.709, 16.145], [6.728, 1.001, 6.411], [0.624, 3.317, 6.159], [9.061, 9.595, 16.315], [7.974, 6.43, 9.664], [9.843, 10.413, 10.669], [6.477, 1.127, 8.039], [5.486, 0.414, 9.167], [0.062, 7.529, 20.033], [6.327, 10.34, 10.454], [4.648, 2.663, 14.61], [6.797, 8.0, 7.428], [0.874, 3.557, 9.328], [1.538, 8.068, 5.84], [9.853, 0.628, 8.109], [2.889, 5.972, 6.169], [6.051, 10.086, 5.987], [0.573, 7.432, 11.859], [0.497, 2.067, 9.85], [4.785, 4.361, 5.264], [1.766, 7.416, 15.293], [2.445, 3.564, 9.862], [4.765, 3.563, 13.205], [0.187, 0.537, 9.458], [9.567, 6.902, 5.62], [10.363, 4.727, 9.893], [6.549, 9.93, 12.032], [5.25, 8.33, 16.398], [9.976, 4.324, 5.589], [4.895, 9.647, 8.309], [7.15, 6.618, 8.222], [6.222, 2.207, 5.427], [1.622, 6.549, 12.664], [1.217, 7.754, 10.415], [7.487, 4.775, 5.155], [0.604, 3.731, 7.713], [3.409, 4.463, 6.147], [5.507, 8.925, 6.99], [6.265, 3.812, 5.713], [7.778, 4.302, 12.958], [8.124, 10.024, 12.542], [0.049, 7.833, 8.01], [6.044, 7.873, 17.771], [2.859, 7.511, 6.609], [9.681, 6.642, 11.583], [9.984, 9.557, 6.009], [5.643, 0.378, 12.961], [9.77, 0.587, 6.502], [8.816, 3.647, 21.831], [1.824, 8.898, 21.838], [7.067, 10.312, 22.316], [3.567, 1.252, 23.845], [9.166, 9.579, 17.963], [3.5, 0.83, 18.348], [1.78, 3.36, 19.771], [5.318, 2.399, 23.419], [7.778, 5.727, 13.775], [3.551, 5.166, 16.356], [3.572, 8.943, 23.796], [0.1, 0.751, 18.527], [3.712, 8.209, 16.869], [1.82, 6.176, 22.028], [7.07, 6.503, 23.84], [0.079, 10.119, 15.954], [7.068, 5.062, 22.315], [1.819, 3.648, 21.834], [7.105, 2.834, 16.332], [5.322, 3.645, 21.832], [3.568, 10.311, 22.319], [10.378, 5.31, 16.509], [8.818, 8.896, 21.834], [7.106, 6.054, 18.517], [0.07, 6.502, 23.842], [5.317, 0.925, 22.03], [7.069, 1.253, 23.841], [6.807, 2.32, 19.523], [0.001, 6.006, 18.546], [1.628, 7.198, 18.176], [8.818, 2.4, 23.416], [3.57, 3.694, 23.79], [3.757, 7.568, 19.607], [1.821, 7.647, 23.42], [1.819, 0.926, 22.03], [0.068, 1.254, 23.843], [3.571, 6.501, 23.841], [3.551, 2.276, 19.874], [5.653, 9.762, 15.714], [3.457, 4.852, 20.112], [0.069, 10.313, 22.319], [3.569, 5.062, 22.314], [8.78, 8.573, 19.754], [8.684, 4.492, 18.229], [5.181, 3.533, 19.714], [3.33, 6.088, 18.245], [7.041, 4.759, 20.181], [7.189, 9.976, 20.185], [0.065, 2.224, 19.986], [5.32, 7.648, 23.416], [1.819, 2.399, 23.418], [0.068, 8.944, 23.794], [5.472, 8.908, 19.666], [1.806, 9.945, 18.172], [5.241, 5.048, 18.29], [8.819, 0.923, 22.028], [1.882, 8.593, 19.721], [5.317, 8.896, 21.831], [6.903, 1.331, 17.665], [4.934, 2.537, 17.682], [5.32, 6.174, 22.026], [8.79, 1.643, 18.361], [7.066, 8.945, 23.791], [6.943, 5.367, 16.449], [7.069, 3.696, 23.792], [5.589, 7.301, 15.177], [0.066, 3.695, 23.789], [0.069, 5.063, 22.316], [8.82, 7.648, 23.419], [8.82, 6.175, 22.028], [0.069, 10.062, 20.154], [8.704, 3.204, 19.767], [1.75, 4.679, 18.226], [8.486, 8.371, 15.43], [7.169, 7.605, 14.078], [2.063, 9.232, 15.879], [2.968, 9.793, 14.186], [7.003, 7.464, 20.007], [5.402, 0.006, 18.311], [8.696, 4.351, 16.015], [2.538, 5.857, 14.295], [5.303, 4.067, 16.299], [4.341, 5.041, 13.663], [3.557, 10.046, 20.117], [0.03, 4.755, 20.168], [10.224, 0.841, 13.219], [9.29, 1.56, 14.738], [1.64, 4.189, 14.596], [4.452, 0.464, 14.608], [1.692, 2.072, 18.04], [3.322, 0.58, 16.359], [1.271, 3.722, 16.409], [0.067, 8.795, 12.61], [8.818, 7.069, 18.24], [8.104, 0.406, 16.032]]}, "structure_after_r2SCAN": {"cell_angstrom": [10.5, 10.5, 29.0], "elements": "O O O O O O Si O Si Si Si O O O O O Si Si Si O O O O O O Si Si Si O O O Si O O O O Si O O O O Si O O O O Si Si O O Si Si O O Si O O O O O Si Si Si Si O O O Si O O O Si O O Hf O O Hf Hf Hf O O O Hf O O O O Hf O O O Hf O O Hf O O O O Hf O Hf O O Hf O O O O O O Hf Hf Hf O Hf Hf O O O Hf Hf O Hf O O O Hf O Hf O O O O O O O O Hf Hf O O Hf O O Zr Zr O O O Zr Zr Zr O O O O Sc O Zr O O Sc O O O", "tags": "01000110010010111010110110011101111010000110111101110000110000011010101022221112112112212212212122211122122221112211111112221112121121212122221111111111111111111111111", "positions_angstrom": [[2.609, 7.785, 8.193], [8.297, 3.221, 13.726], [5.663, 5.964, 8.41], [4.306, 8.141, 6.244], [8.296, 1.01, 6.081], [6.389, 8.388, 12.519], [9.652, 10.218, 12.193], [8.242, 5.737, 7.404], [5.286, 4.387, 8.343], [9.042, 5.551, 10.496], [10.488, 8.053, 6.358], [6.395, 3.799, 7.334], [3.657, 2.878, 11.864], [2.153, 3.563, 5.624], [5.088, 3.805, 9.83], [1.415, 10.023, 9.07], [3.797, 2.877, 10.234], [8.825, 5.439, 5.918], [1.297, 8.393, 8.923], [3.838, 4.085, 7.681], [4.25, 1.401, 9.651], [6.047, 3.522, 12.513], [0.274, 1.742, 5.914], [8.129, 4.425, 11.245], [9.561, 2.691, 15.863], [6.728, 1.001, 6.411], [0.624, 3.317, 6.159], [8.358, 9.643, 16.026], [7.985, 6.507, 9.648], [9.786, 10.371, 10.596], [6.477, 1.127, 8.039], [5.484, 0.409, 9.161], [-0.573, 7.62, 19.697], [6.303, 10.318, 10.45], [4.326, 2.526, 14.416], [6.797, 8.0, 7.428], [0.824, 3.548, 9.315], [1.538, 8.068, 5.84], [9.853, 0.628, 8.109], [2.889, 5.972, 6.169], [6.051, 10.086, 5.987], [0.444, 7.473, 11.816], [0.479, 2.059, 9.866], [4.785, 4.361, 5.264], [1.204, 7.423, 15.089], [2.402, 3.587, 9.759], [4.543, 3.456, 13.083], [0.185, 0.535, 9.449], [9.567, 6.902, 5.62], [10.306, 4.704, 9.87], [6.484, 9.97, 12.057], [4.506, 8.398, 16.122], [9.976, 4.324, 5.589], [4.895, 9.647, 8.309], [7.15, 6.618, 8.222], [6.222, 2.207, 5.427], [1.648, 6.704, 12.512], [1.055, 7.839, 10.378], [7.487, 4.775, 5.155], [0.604, 3.731, 7.713], [3.409, 4.463, 6.147], [5.507, 8.925, 6.99], [6.265, 3.812, 5.713], [7.501, 4.175, 12.692], [8.028, 10.378, 12.544], [0.049, 7.833, 8.01], [5.328, 7.868, 17.442], [2.859, 7.511, 6.609], [9.649, 6.517, 11.623], [9.984, 9.557, 6.009], [5.368, 0.313, 12.839], [9.77, 0.587, 6.502], [8.179, 3.733, 21.483], [1.186, 8.984, 21.49], [6.429, 10.397, 21.969], [2.929, 1.338, 23.497], [8.54, 9.69, 17.653], [2.876, 0.908, 17.958], [1.164, 3.427, 19.432], [4.681, 2.485, 23.071], [7.47, 5.525, 13.635], [3.026, 5.313, 16.174], [2.935, 9.029, 23.448], [-0.54, 0.881, 18.198], [3.007, 8.438, 16.674], [1.182, 6.262, 21.681], [6.432, 6.588, 23.493], [-0.646, 10.08, 15.505], [6.431, 5.147, 21.967], [1.182, 3.734, 21.486], [6.533, 3.025, 16.112], [4.684, 3.731, 21.484], [2.93, 10.397, 21.972], [9.785, 5.335, 16.162], [8.181, 8.982, 21.487], [6.504, 6.141, 18.172], [-0.567, 6.588, 23.495], [4.68, 1.01, 21.683], [6.432, 1.339, 23.493], [6.186, 2.392, 19.2], [-0.618, 6.088, 18.202], [1.034, 7.249, 17.907], [8.18, 2.485, 23.068], [2.932, 3.78, 23.442], [3.131, 7.661, 19.347], [1.183, 7.733, 23.073], [1.182, 1.012, 21.682], [-0.569, 1.34, 23.495], [2.933, 6.586, 23.493], [2.932, 2.354, 19.52], [5.067, 9.781, 15.483], [2.85, 4.927, 19.782], [-0.569, 10.398, 21.971], [2.932, 5.147, 21.967], [8.152, 8.657, 19.423], [8.059, 4.595, 17.864], [4.574, 3.574, 19.366], [2.735, 6.152, 18.041], [6.448, 4.84, 19.846], [6.555, 10.058, 19.844], [-0.557, 2.324, 19.646], [4.682, 7.734, 23.069], [1.181, 2.484, 23.071], [-0.57, 9.03, 23.446], [4.828, 8.985, 19.33], [1.105, 10.039, 17.779], [4.701, 5.08, 17.96], [8.181, 1.009, 21.68], [1.227, 8.709, 19.363], [4.68, 8.982, 21.484], [6.27, 1.422, 17.337], [4.317, 2.583, 17.336], [4.682, 6.259, 21.678], [8.153, 1.754, 18.034], [6.429, 9.03, 23.443], [6.398, 5.599, 15.997], [6.431, 3.781, 23.445], [4.646, 7.354, 14.859], [-0.572, 3.781, 23.442], [-0.569, 5.149, 21.968], [8.182, 7.734, 23.072], [8.182, 6.261, 21.681], [-0.554, 10.163, 19.812], [8.075, 3.32, 19.417], [1.136, 4.752, 17.908], [7.744, 8.327, 15.311], [6.534, 7.274, 14.154], [1.417, 9.302, 15.518], [2.471, 9.692, 13.865], [6.372, 7.549, 19.65], [4.783, 0.078, 17.985], [8.148, 4.342, 15.639], [2.325, 6.006, 14.221], [4.753, 4.187, 15.938], [4.256, 4.895, 13.806], [2.887, 10.144, 19.744], [-0.616, 4.843, 19.819], [10.269, 0.896, 13.076], [8.968, 1.419, 14.429], [1.336, 4.354, 14.342], [3.934, 0.401, 14.284], [1.095, 2.152, 17.71], [2.687, 0.642, 15.962], [0.721, 3.802, 16.079], [-0.181, 8.782, 12.576], [8.206, 7.171, 17.909], [7.472, 0.484, 15.714]]}, "run_times": ["melt and quench of 2 cells with the learned potential PET-MAD, 64 runs (167 atoms): 2,352 to 5,204 s each on 4 vCPUs (AMD EPYC, Intel Xeon).", "r²SCAN relaxation, 128 runs (167 atoms): 99 to 1,208 s each on 16 vCPUs (AMD EPYC, Intel Xeon).", "HSE06 single point, 4 runs (167 atoms): 460 to 646 s each on 16 vCPUs (AMD EPYC)."]}